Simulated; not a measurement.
{"formula": "Y5Bi4Se", "space_group": "I4/m", "property": "electric field gradients and quadrupole couplings", "method": {"name": "r²SCAN+rVV10", "program": "dft", "known_error": "In our tests on 74 crystals, 83 quadrupole couplings of various elements lay typically 10% from the measured ones, and within 25% four times in five, though small ones can be far off."}, "notes": ["The gradients are for atoms at rest. Vzz is the tensor's principal value of largest size. A coupling is the size of eQVzz/h, for the isotope's tabulated quadrupole moment Q (Stone, IAEA, INDC(NDS)-0833, 2021, and for Bi arXiv:2503.19488). A site's number counts its element's sites in the structure's order. The gradients are calculated with harder PAW data than usual, which can change the gradients at elements other than Bi by about a tenth.", "Spin–orbit coupling is left out, which can move the gradients at and beside Bi. In our tests it moved some heavy elements' by next to nothing, and Bi's in Bi₂Se₃ by over half."], "caution": "Some of these results are doubtful; see the notes after them.", "values": {"sites": {"Y1": {"Vzz_1e21_V_per_m2": 7.05, "asymmetry": 0.0}, "Y2": {"Vzz_1e21_V_per_m2": 2.63, "asymmetry": 0.09}, "Bi": {"Vzz_1e21_V_per_m2": -1.24, "asymmetry": 0.8, "Vzz_axis": "at right angles to c", "isotope": "209Bi", "quadrupole_coupling_size_MHz": 12.6, "highest_NQR_line_MHz": 1.99}, "Se": {"Vzz_1e21_V_per_m2": 1.61, "asymmetry": 0.0}}}, "structure": {"cell": {"a": 9.78, "c": 6.205}, "sites": [["Y", "2a", 0, 0, 0], ["Y", "8h", 0.209, 0.4007, 0], ["Bi", "8h", 0.0962, 0.699, 0], ["Se", "2b", 0, 0, 0.5]], "relaxed_in": "r²SCAN+rVV10", "starting_structure": "a calculated one from the Alexandria database"}, "ground_state": {"method": "r²SCAN+rVV10", "program": "dft", "energy_above_hull_meV_per_atom": 9, "magnetic_order": "none"}, "notes_on_the_results": {"notes": ["At Bi, a coarser mesh of k-points changes the gradient by 14%.", "By Löwdin's projections, Bi's p orbital along the axis of Vzz holds 1.33 electrons, and the two across it 1.33 each on average. These counts move charge from anions to cations, so they compare only between sites with like neighbours, and to about 0.03 electron. In our tests an imbalance of under 0.2 electron followed the gradient poorly.", "At Y1, Y2 and Se, a coarser mesh of k-points may change the gradient by up to a quarter, or by 0.04 × 10²¹ V/m² where it is small.", "Where the asymmetry is near 1, Vzz's sign and axis say little."]}, "run_times": {"this_property": ["r²SCAN+rVV10 single point with electric field gradients, 2 runs (10 atoms, 800 eV cutoff): 43 s (640 k-points) and 65 s (1,296 k-points) on 16 vCPUs (AMD EPYC).", "r²SCAN+rVV10 single point (10 atoms, 320 k-points): 14 s on 16 vCPUs (AMD EPYC).", "Together these used 33 vCPU-minutes."]}}